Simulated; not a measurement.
{"formula": "C4H4CoN2O6V2", "space_group": "C2/c", "property": "Bader charges", "method": {"name": "r²SCAN+rVV10, with Bader's analysis of the density", "program": "our DFT code", "known_error": "In our tests on over 100 crystals, our DFT code's and VASP's mean charges of an element differed by 0.01 e in the median, and by about 0.3 e at most, in perchlorates, where our DFT code's match a calculation with all the electrons."}, "notes": ["Sites are numbered by element in the order of the structure's list, and are given only where an element's atoms differ by 0.05 e or more.", "A Bader charge is not an oxidation state: in a salt it's usually smaller, and in an alloy it also counts how the atoms share the space.", "Our own script averages the atoms' charges, and gives any maximum of the density on a bond between two like atoms of a non-metal or metalloid to those atoms.", "The remaining notes are on the crystal's structure and ground state.", "Without a U, the gap in r²SCAN+rVV10 of a compound with moments on an open d shell can be several times too narrow.", "r²SCAN+rVV10 can choose the wrong magnetic order, or give one to a crystal that really has none."], "caution": "The crystal's structure or ground state is in some doubt; see the notes after the results.", "structure": {"cell": {"a": 12.778, "b": 9.746, "c": 6.988, "beta": 111.73}, "sites": [["Co", "4c", 0.25, 0.25, 0], ["V", "8f", 0.1062, 0.0239, 0.1927], ["C", "4e", 0, 0.415, 0.25], ["C", "4e", 0, 0.6876, 0.25], ["C", "8f", 0.0992, 0.4884, 0.3387], ["O", "8f", 0.0598, 0.0465, 0.4223], ["O", "8f", 0.1728, 0.1649, 0.1788], ["O", "8f", 0.1987, 0.0991, 0.8077], ["N", "8f", 0.0992, 0.3739, 0.839], ["H", "4e", 0, 0.304, 0.25], ["H", "4e", 0, 0.7985, 0.25], ["H", "8f", 0.1798, 0.4377, 0.4106]], "relaxed_in": "r²SCAN+rVV10", "starting_structure": "a measured one from the Crystallography Open Database"}, "values": {"mean_charges_e": {"Co": 1.51, "V": 2.26, "C": 0.57, "O": -1.03, "N": -1.31, "H": 0.12}, "charges_of_unlike_sites_e": {"C1": 0.0, "C2": 1.2, "C3": 0.54, "O1": -1.15, "O2": -0.94, "O3": -0.98, "H1": 0.12, "H2": 0.07, "H3": 0.14}, "mean_basin_volumes_Å3": {"Co": 8.7, "V": 7.0, "C": 9.5, "O": 14.9, "N": 13.3, "H": 5.4}}, "ground_state": {"method": "r²SCAN+rVV10", "program": "our DFT code", "energy_above_hull_meV_per_atom": 150, "magnetic_order": "antiferromagnetic"}, "notes_on_the_results": {"notes": ["The remaining notes are on the crystal's structure and ground state.", "Learned potentials relaxed some other structures of this formula and put them higher, and DFT didn't calculate them, so one may still be lower."]}, "run_times": {"this_property": ["Our DFT code, r²SCAN+rVV10 single point with Bader charges (38 atoms, 120 k-points, spin-polarised): 3.3 min on 16 vCPUs (AMD EPYC)."]}}